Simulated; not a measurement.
{"formula": "Sc2PtAl8", "space_group": "P4/mmm", "property": "orbital make-up of the electronic states", "method": {"name": "r²SCAN, with Löwdin's projections of the states", "program": "our DFT code", "known_error": "In our tests on 61 crystals, our DFT code and VASP agreed within 0.05 eV on a centre and 1 point on a share nine times in ten, but another choice of orbitals often changes a share by 10 to 60% of itself, and typically moves a centre by 0.1 eV, or by 0.3 for an early metal's d and 0.7 for a metal's p."}, "notes": ["Our DFT code projects the states on free atoms' orbitals, made orthogonal by Löwdin's method, and our own script averages over energy, so counts and shares are approximate.", "A shell's centre is the mean energy of the middle 80% of its filled states, over all its element's atoms, and its marks are the means around their 10% and 90% points. Its count includes its share of the bonds, so a formally empty shell has one too.", "Energies are from the Fermi level, and states are counted down to −12 eV, or −17 for Sc 3d and Al 3p. A shell may have gaps between its marks, so its centre is a mean and needn't be a level. Weight in a distant band can pull a mark far out, and the centre too.", "Densities of states are of both spins, and are converged to about 5%, except beside narrow peaks and in dips. Those at the Fermi level are averaged over about 0.1 eV, so beside a steep edge they take in its tail.", "The rest of the states lies in shells that aren't named, such as most elements' outer s, or in no orbital, as between the atoms. Most metals' empty p shells aren't projected on, so their neighbours' counts and shares take in part of that weight.", "The d shell of Sc is wide enough to take in part of the neighbours' states, so its weight in the filled states and at the Fermi level can be too high.", "These states are calculated without spin–orbit coupling, which would split Pt 5d."], "structure": {"cell": {"a": 4.179, "c": 10.821}, "sites": [["Sc", "2g", 0, 0, 0.3147], ["Pt", "1a", 0, 0, 0], ["Al", "2e", 0, 0.5, 0.5], ["Al", "2h", 0.5, 0.5, 0.3093], ["Al", "4i", 0, 0.5, 0.1308]], "relaxed_in": "r²SCAN", "starting_structure": "a calculated one from the Alexandria database"}, "values": {"filled_shells": {"Sc 3d": {"electrons_per_atom": 2.2, "centre_eV": -2.23, "lower_mark_eV": -5.5, "upper_mark_eV": -0.4}, "Pt 5d": {"electrons_per_atom": 9.0, "centre_eV": -5.29, "lower_mark_eV": -6.7, "upper_mark_eV": -3.2}, "Al 3p": {"electrons_per_atom": 2.2, "centre_eV": -3.87, "lower_mark_eV": -7.9, "upper_mark_eV": -1.1}}, "states_at_the_fermi_level_per_eV_per_atom": 0.29, "mean_states_per_eV_per_atom_in_ranges_from_the_fermi_level": {"−1.5 to 0 eV": 0.3, "−0.3 to 0 eV": 0.27, "0 to 0.3 eV": 0.32, "0 to 1.5 eV": 0.43}, "shares_at_the_fermi_level_percent": {"Al 3p": 46, "Sc 3d": 34, "Pt 5d": 4, "the rest": 16}, "states_at_the_fermi_level_per_eV_per_atom_of_its_element": {"Sc 3d": 0.55, "Pt 5d": 0.13, "Al 3p": 0.19}}, "ground_state": {"method": "r²SCAN", "program": "our DFT code", "energy_above_hull_meV_per_atom": 24, "magnetic_order": "none"}, "notes_on_the_results": {"notes": ["Within 1.5 eV of the Fermi level the density of states, per eV and atom and averaged over about 0.1 eV, is highest (0.61) at +1.15 eV. Within 1.5 eV of the Fermi level it is lowest (0.26) at −0.20 eV."]}, "run_times": {"this_property": ["Our DFT code, r²SCAN single point with density of states (11 atoms, 324 k-points, 1,536-point k-mesh for the density of states): 15 s on 16 vCPUs (AMD EPYC)."]}}